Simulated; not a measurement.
{"formula": "CdSbS2Cl", "space_group": "Pnma", "property": "self-trapping of a carrier as a small polaron", "of": {"carrier": "hole"}, "method": {"name": "r²SCAN supercell at one k-point, searched from several distortions in PBEsol, with the carrier's self-interaction avoided by taking its energy from an orbital of the distorted, neutral cell and its forces from a run with a twentieth of it, and corrected for the cell's size", "program": "VASP 6.6.1, with our DFT code for the permittivities, and pydefect 0.10.1 for the correction", "known_error": "In 34 cases in oxides and halides, of which only three were free holes, it agreed with measurement on whether a carrier traps itself."}, "notes": ["The values leave out spin–orbit coupling.", "The remaining notes are on the crystal's structure and ground state.", "The gap in r²SCAN is typically 20 to 30% too narrow, by our tests."], "caution": "Some of these results are doubtful; see the notes after them.", "structure": {"cell": {"a": 9.689, "b": 3.923, "c": 12.589}, "sites": [["Cd", "4c", -0.0029, 0.25, 0.2321], ["Sb", "4c", 0.316, 0.25, 0.9654], ["S", "4c", 0.0516, 0.25, 0.6104], ["S", "4c", 0.2392, 0.25, 0.3324], ["Cl", "4c", 0.431, 0.25, 0.6084]], "relaxed_in": "r²SCAN", "starting_structure": "a measured one from the Crystallography Open Database"}, "values": {"trapping_energy_eV": null}, "ground_state": {"method": "r²SCAN", "program": "our DFT code", "energy_above_hull_meV_per_atom": 0, "magnetic_order": "none"}, "notes_on_the_results": {"notes": ["The supercell has 60 atoms, and its images lie 9.7 Å apart. In that cell, at one mean-value k-point, away from Γ, VASP relaxed six starting distortions with PBEsol, and then with r²SCAN the two lowest that stayed localised. In r²SCAN, at that k-point, the undistorted cell's highest filled orbital is 65% on S, 20% on Sb, 8% on Cl and 7% on Cd, counting only what lies within spheres about the atoms. The hole's level is the energy of the highest filled orbital of the distorted, neutral cell.", "The numbers below aren't settled, and the hole may not be trapped at all, since it is spread over many atoms, and bound only by the correction for the cell's size.", "The hole may trap itself, but gains only 0.11 eV over a free one at the valence-band top, which is within this method's error. Its level lies 0.61 eV above that edge, and the distortion costs 0.50 eV of that. In this small cell the hole is on the verge of spreading out, so these numbers are for the lowest-energy structure in which it stayed localised. The true polaron may be a little wider, with a slightly different energy, and its level's depth is less certain than usual.", "21% of its orbital is on one Sb, with 48% in all on four S nearby. The Sb's 5 bonds to S, of 2.48 to 2.97 Å, shorten by between 0.04 and 0.20 Å. The Sb moves 0.18 Å relative to those neighbours.", "These energies already include pydefect's correction for the cell's small size, mostly for the ions' polarisation beyond it. It lowers the hole's energy by 0.19 eV and deepens its level by 0.36 eV, but those parts depend on the supercell, and only the totals belong to the crystal. The correction uses a high-frequency permittivity of 6.0 to 8.8 by axis, and a static permittivity of 14 to 63 by axis.", "Starting from a distortion around Cl didn't leave the hole there in PBEsol.", "Hopping barrier: not settled, since at a hop's midpoint the carrier spreads too far for this cell to show whether it is still bound."]}, "run_times": {"this_property": ["Our DFT code, r²SCAN single point, 2 runs (20 atoms): 15 s (20 k-points) and 27 s (84 k-points) on 4 vCPUs (AMD EPYC).", "Our DFT code, r²SCAN DFPT Γ-point phonons, permittivity and Born charges with their ground state (20 atoms, 40 k-points, further k-points of its own for the field's response): 2.2 min on 16 vCPUs (AMD EPYC).", "pydefect, finite-size charge corrections, 7 runs: 3 to 8 s each on 4 vCPUs (AMD EPYC), summing to 27 s."]}}